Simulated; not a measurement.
{"material": "KNbO₃/K₀.₅Ag₀.₅Ta₀.₂₅Sb₀.₇₅O₃ on K₀.₅Ag₀.₅Ta₀.₂₅Sb₀.₇₅O₃(001)", "family": "junctions of perovskite oxides", "design": {"substrate": "K0.5Ag0.5Ta0.25Sb0.75O3", "face": "001", "first": "KNbO3", "second": "K0.5Ag0.5Ta0.25Sb0.75O3"}, "junction": "KNbO₃/K₀.₅Ag₀.₅Ta₀.₂₅Sb₀.₇₅O₃ on K₀.₅Ag₀.₅Ta₀.₂₅Sb₀.₇₅O₃(001)", "structure": "perovskite", "substrate": "K₀.₅Ag₀.₅Ta₀.₂₅Sb₀.₇₅O₃", "face": "(001)", "method": {"program": "dft", "version": "0.2.0 for most permittivities and relaxations of superlattices", "settings": "PAW at 520 eV. Each layer is relaxed in r²SCAN as a strained bulk crystal. Its band edges are those of a dielectric-dependent hybrid, which is PBE0 with its share of exact exchange set once to the inverse of the layer's electronic permittivity in r²SCAN. r²SCAN adds the shifts from a finer k-mesh and from spin–orbit coupling. The potentials at the atoms of an r²SCAN superlattice line up the two layers, whose middles are held while the interfaces relax, and the barriers are the mean of its two interfaces'."}, "check_against_measurements": {"summary": "The barrier for holes was compared with five measured junctions (Schafranek et al., 2011; Treske et al., 2015; Baniecki et al., 2017; Kim et al., 2019; Hoffmann et al., 2026), which are too few for a verdict. Two of the five are photoemission values that their authors think 0.3 and 0.4 eV too small, and two more junctions were left out since laboratories disagree. Its mean error was 0.58 eV in a value, more than the measured values' mean size of 0.34 eV, and 0.43 eV in a change between two junctions, which beats predicting no change (0.73 eV) only through one of the five. Two barriers calculated as 1.1 eV were measured as 0.16 and 0.30 eV, and one calculated as −0.54 eV as 0.15 eV. HSE06, which hadn't been chosen beforehand, did better on the same five, with 0.37 eV in a value and 0.16 eV in a change. The barrier for electrons did worse than predicting no change, with a mean error of 1.2 eV on six junctions, whose values were derived from valence offsets and gaps, or from tunnelling fits that their authors call underestimates (Kim et al., 2017 and 2019; Cho et al., 2021). Alloys and the gaps are unchecked.", "properties": {"barrier for holes": {"bar": "missed, with too few cases, an error in a change of 0.43 eV, against a bar of 0.35 and 0.73 for predicting no change, and an error in a value of 0.58 eV, against a bar of 0.17", "least_change_taken_as_resolved": "0.75 eV"}}, "failed": {"barrier for electrons": "an error in a change of 0.83 eV, against a bar of 0.13 and 0.27 for predicting no change"}}, "warnings": "An alloy is one small ordered cell, the interfaces are undoped, and the atoms don't vibrate. Whether a layer could be grown, or would relax its strain, separate or take another structure, is untested. Each bulk layer keeps a centre of inversion, so a ferroelectric is calculated unpolarised. The superlattice's free planes can polarise. In five junctions with a titanate, barring their moves in the plane changed the r²SCAN line-up by up to 0.05 eV. Relaxed in the DFT code's r²SCAN, eleven alloys' lattice constants lay from 0.1% below to 0.8% above the interpolated ones, so an alloy's strains can be out by that much. Two B cations in equal amounts are in rock-salt order, whose gap may be far from a random alloy's. The layers share an AO plane at one interface and a BO₂ plane at the other, and the barriers are the mean of the two. Those planes leave no charge even where the cations' valences differ, so any electron gas is left out.", "definitions": "The barrier for electrons is the second layer's conduction edge less the first's, and that for holes is the first's valence edge less the second's. Of the four methods, the last is the result, and the only one that the check against measurements speaks of. The substrate only sets the lattice in the plane. Strain is positive under tension, against a lattice that in an alloy is interpolated linearly between calculated ones.", "barriers_from_the_first_layer_into_the_second_eV": {"r²SCAN": {"electrons": -0.15, "holes": -0.459}, "HSE06": {"electrons": -0.208, "holes": -0.223}, "dielectric-dependent hybrid": {"electrons": -0.13, "holes": -0.021}, "that hybrid with spin–orbit coupling": {"electrons": -0.087, "holes": -0.075}}, "calculated_alignment": "between straddling and staggered, as one barrier is under 0.1 eV", "layers": [{"material": "KNbO₃", "is_an_ordered_model_of_an_alloy": false, "strains_along_the_cell_vectors_in_the_plane_percent": [-1.42, -1.42], "principal_strains_in_the_plane_percent": [-1.42, -1.42], "strain_along_the_growth_percent": 0.55, "mean_bonds_A": {"Nb–O": 1.983}, "mean_B_O_B_angles_degrees": {"in the plane": 179.9, "across the plane": 179.9}, "electronic_permittivity_r2scan": 5.67, "share_of_exact_exchange": 0.177, "orbitals_of_the_edges_r2scan": {"valence": {"O 2p": 1.0}, "conduction": {"Nb 4d": 1.0}}, "gap_eV": {"r²SCAN": 1.983, "HSE06": 2.871, "dielectric-dependent hybrid": 2.999, "that hybrid with spin–orbit coupling": 2.954}, "structure_before_relaxing_A": {"symbols": ["O", "O", "O", "O", "O", "O", "O", "O", "O", "O", "O", "O", "Nb", "Nb", "Nb", "Nb", "K", "K", "K", "K"], "cell": [[5.572, 0.0, 0.0], [0.0, 5.572, 0.0], [0.0, 0.0, 8.060651]], "positions": [[1.2537, 1.5323, -0.201545], [4.0397, 1.2537, 0.201545], [1.5323, 4.3183, -0.201545], [4.3183, 4.0397, 0.201545], [0.27856, 0.0, 2.015163], [2.50744, 2.786, 2.015163], [1.2537, 1.5323, 4.23187], [4.0397, 1.2537, 3.82878], [1.5323, 4.3183, 4.23187], [4.3183, 4.0397, 3.82878], [-0.27856, 0.0, 6.045488], [3.06456, 2.786, 6.045488], [0.0, 0.0, 0.0], [2.786, 2.786, 0.0], [0.0, 0.0, 4.030325], [2.786, 2.786, 4.030325], [2.786, 0.0, 2.015163], [0.0, 2.786, 2.015163], [2.786, 0.0, 6.045488], [0.0, 2.786, 6.045488]]}, "structure_after_relaxing_A": {"symbols": ["O", "O", "O", "O", "O", "O", "O", "O", "O", "O", "O", "O", "Nb", "Nb", "Nb", "Nb", "K", "K", "K", "K"], "cell": [[5.572, 0.0, 0.0], [0.0, 5.572, 0.0], [0.0, 0.0, 8.036279]], "positions": [[1.391823, 1.394163, 8.035438], [4.177823, 1.391837, 0.000841], [1.394177, 4.180163, 8.035438], [4.180177, 4.177837, 0.000841], [0.000921, 0.000118, 2.00907], [2.785079, 2.786118, 2.00907], [1.391823, 1.394163, 4.01898], [4.177823, 1.391837, 4.017299], [1.394177, 4.180163, 4.01898], [4.180177, 4.177837, 4.017299], [5.571079, -0.000118, 6.027209], [2.786921, 2.785882, 6.027209], [-0.0, 0.0, 0.0], [2.786, 2.786, 0.0], [-0.0, 0.0, 4.018139], [2.786, 2.786, 4.018139], [2.78597, -6e-05, 2.00907], [3e-05, 2.78594, 2.00907], [2.78603, 6e-05, 6.027209], [-3e-05, 2.78606, 6.027209]]}}, {"material": "K₀.₅Ag₀.₅Ta₀.₂₅Sb₀.₇₅O₃", "is_an_ordered_model_of_an_alloy": true, "strains_along_the_cell_vectors_in_the_plane_percent": [0.0, 0.0], "principal_strains_in_the_plane_percent": [0.0, 0.0], "strain_along_the_growth_percent": 0.06, "mean_bonds_A": {"Ta–O": 1.983, "Sb–O": 1.988}, "mean_B_O_B_angles_degrees": {"in the plane": 166.9, "across the plane": 165.3}, "electronic_permittivity_r2scan": 4.62, "share_of_exact_exchange": 0.216, "orbitals_of_the_edges_r2scan": {"valence": {"O 2p": 0.386, "Ag 4d": 0.61}, "conduction": {"O 2s": 0.201, "O 2p": 0.308, "Ta 6s": 0.027, "Ta 5d": 0.007, "Sb 5s": 0.379, "K 4s": 0.026, "Ag 5s": 0.038, "Ag 4d": 0.009}}, "gap_eV": {"r²SCAN": 1.374, "HSE06": 2.441, "dielectric-dependent hybrid": 2.848, "that hybrid with spin–orbit coupling": 2.792}, "structure_before_relaxing_A": {"symbols": ["O", "O", "O", "O", "O", "O", "O", "O", "O", "O", "O", "O", "Ta", "Sb", "Sb", "Sb", "K", "Ag", "K", "Ag"], "cell": [[5.572, 0.0, 0.0], [0.0, 5.572, 0.0], [0.0, 0.0, 7.881]], "positions": [[1.2537, 1.5323, -0.197], [4.0397, 1.2537, 0.197], [1.5323, 4.3183, -0.197], [4.3183, 4.0397, 0.197], [0.278635, 0.0, 1.97025], [2.507365, 2.786, 1.97025], [1.2537, 1.5323, 4.1375], [4.0397, 1.2537, 3.7435], [1.5323, 4.3183, 4.1375], [4.3183, 4.0397, 3.7435], [-0.278635, 0.0, 5.91075], [3.064635, 2.786, 5.91075], [0.0, 0.0, 0.0], [2.786, 2.786, 0.0], [0.0, 0.0, 3.9405], [2.786, 2.786, 3.9405], [2.786, 0.0, 1.97025], [0.0, 2.786, 1.97025], [2.786, 0.0, 5.91075], [0.0, 2.786, 5.91075]]}, "structure_after_relaxing_A": {"symbols": ["O", "O", "O", "O", "O", "O", "O", "O", "O", "O", "O", "O", "Ta", "Sb", "Sb", "Sb", "K", "Ag", "K", "Ag"], "cell": [[5.572, 0.0, 0.0], [0.0, 5.572, 0.0], [-0.000181, -0.000325, 7.886096]], "positions": [[1.349454, 1.442648, 7.68462], [4.126938, 1.345235, 0.048911], [1.444881, 4.226439, 7.837185], [4.222365, 4.129027, 0.201476], [0.139698, 0.14706, 1.977327], [2.499364, 2.677902, 1.976962], [1.225635, 1.564866, 4.22792], [4.013996, 1.229303, 3.888877], [1.557822, 4.342372, 3.997218], [4.346184, 4.006808, 3.658176], [5.432121, -0.147385, 5.908769], [3.072454, 2.893772, 5.909134], [-0.0, 0.0, -0.0], [2.786, 2.786, -0.0], [-9.1e-05, -0.000163, 3.943048], [2.785909, 2.785837, 3.943048], [2.791264, -0.028817, 1.95283], [0.010895, 2.763866, 1.968917], [2.780555, 0.028492, 5.933266], [-0.011077, 2.807808, 5.917178]]}}], "superlattice": {"thicknesses_A": {"K₀.₅Ag₀.₅Ta₀.₂₅Sb₀.₇₅O₃": 21.7, "KNbO₃": 26.1}, "atoms_held": [1, 3, 6, 8, 11, 14, 17, 20, 23, 26, 29, 31, 34, 36, 39, 42, 45, 48, 51, 53, 56, 59, 63, 66, 70, 73, 76, 79, 82, 85, 89, 92, 95, 98, 102, 105, 108, 111, 115, 118], "structure_before_relaxing_A": {"symbols": ["O", "O", "O", "O", "O", "O", "O", "O", "O", "O", "O", "O", "O", "O", "O", "O", "O", "O", "O", "O", "O", "O", "O", "O", "O", "O", "O", "O", "O", "O", "O", "O", "O", "Ta", "Ta", "Ta", "Sb", "Sb", "Sb", "Sb", "Sb", "Sb", "Sb", "Sb", "K", "K", "K", "Ag", "Ag", "Ag", "K", "K", "Ag", "Ag", "Ag", "O", "O", "O", "O", "O", "O", "O", "O", "O", "O", "O", "O", "O", "O", "O", "O", "O", "O", "O", "O", "O", "O", "O", "O", "O", "O", "O", "O", "O", "O", "O", "O", "O", "O", "O", "O", "O", "O", "O", "Nb", "Nb", "Nb", "Nb", "Nb", "Nb", "Nb", "Nb", "Nb", "Nb", "Nb", "Nb", "Nb", "K", "K", "K", "K", "K", "K", "K", "K", "K", "K", "K", "K", "K"], "cell": [[5.572, 0.0, 0.0], [0.0, 5.572, 0.0], [-0.000498, -0.000894, 47.804671]], "positions": [[1.349137, 1.44208, 47.603195], [1.349454, 1.442648, 7.68462], [1.349273, 1.442323, 15.570716], [4.126757, 1.34491, 7.935007], [4.126576, 1.344585, 15.821103], [1.444564, 4.22587, 47.75576], [1.444881, 4.226439, 7.837185], [1.4447, 4.226114, 15.723281], [4.222184, 4.128702, 8.087572], [4.222003, 4.128377, 15.973668], [0.139698, 0.14706, 1.977327], [0.139517, 0.146735, 9.863423], [0.139336, 0.14641, 17.749519], [2.499364, 2.677902, 1.976962], [2.499183, 2.677577, 9.863058], [2.499002, 2.677252, 17.749154], [1.225635, 1.564866, 4.22792], [1.225454, 1.564541, 12.114016], [1.225273, 1.564216, 20.000112], [4.013996, 1.229303, 3.888877], [4.013815, 1.228978, 11.774973], [4.013634, 1.228653, 19.661069], [1.557822, 4.342372, 3.997218], [1.557641, 4.342047, 11.883314], [1.55746, 4.341722, 19.76941], [4.346184, 4.006808, 3.658176], [4.346003, 4.006483, 11.544272], [4.345822, 4.006158, 19.430368], [5.432121, 5.424615, 5.908769], [5.43194, 5.42429, 13.794865], [3.072454, 2.893772, 5.909134], [3.072273, 2.893447, 13.79523], [3.072092, 2.893122, 21.681326], [0.0, 0.0, 0.0], [5.571819, 5.571675, 7.886096], [5.571638, 5.57135, 15.772192], [2.785819, 2.785675, 7.886096], [2.785638, 2.78535, 15.772192], [5.571909, 5.571837, 3.943048], [5.571728, 5.571512, 11.829144], [5.571547, 5.571187, 19.71524], [2.785909, 2.785837, 3.943048], [2.785728, 2.785512, 11.829144], [2.785547, 2.785187, 19.71524], [2.791264, 5.543183, 1.95283], [2.791083, 5.542858, 9.838926], [2.790902, 5.542533, 17.725022], [0.010895, 2.763866, 1.968917], [0.010714, 2.763541, 9.855013], [0.010533, 2.763216, 17.741109], [2.780555, 0.028492, 5.933266], [2.780374, 0.028167, 13.819362], [5.560923, 2.807808, 5.917178], [5.560742, 2.807483, 13.803274], [5.560561, 2.807158, 21.68937], [1.391325, 1.393269, 23.694993], [1.391325, 1.393269, 31.731272], [1.391325, 1.393269, 39.767551], [4.177325, 1.390943, 23.696675], [4.177325, 1.390943, 31.732954], [4.177325, 1.390943, 39.769233], [4.177823, 1.391837, 0.000841], [1.393679, 4.179269, 23.694993], [1.393679, 4.179269, 31.731272], [1.393679, 4.179269, 39.767551], [4.179679, 4.176943, 23.696675], [4.179679, 4.176943, 31.732954], [4.179679, 4.176943, 39.769233], [4.180177, 4.177837, 0.000841], [0.000423, 5.571224, 25.704904], [0.000423, 5.571224, 33.741183], [0.000423, -0.000776, 41.777462], [2.784581, 2.785224, 25.704904], [2.784581, 2.785224, 33.741183], [2.784581, 2.785224, 41.777462], [1.391325, 1.393269, 27.714814], [1.391325, 1.393269, 35.751093], [1.391325, 1.393269, 43.787372], [4.177325, 1.390943, 27.713133], [4.177325, 1.390943, 35.749412], [4.177325, 1.390943, 43.785691], [1.393679, 4.179269, 27.714814], [1.393679, 4.179269, 35.751093], [1.393679, 4.179269, 43.787372], [4.179679, 4.176943, 27.713133], [4.179679, 4.176943, 35.749412], [4.179679, 4.176943, 43.785691], [5.570581, 5.570988, 21.686764], [5.570581, 5.570988, 29.723043], [5.570581, 5.570988, 37.759322], [5.570581, 5.570988, 45.795601], [2.786423, 2.784988, 29.723043], [2.786423, 2.784988, 37.759322], [2.786423, 2.784988, 45.795601], [5.571502, 5.571106, 23.695834], [5.571502, 5.571106, 31.732113], [5.571502, 5.571106, 39.768392], [2.785502, 2.785106, 23.695834], [2.785502, 2.785106, 31.732113], [2.785502, 2.785106, 39.768392], [2.786, 2.786, 0.0], [5.571502, 5.571106, 27.713973], [5.571502, 5.571106, 35.750252], [5.571502, 5.571106, 43.786531], [2.785502, 2.785106, 27.713973], [2.785502, 2.785106, 35.750252], [2.785502, 2.785106, 43.786531], [2.785472, 5.571046, 25.704904], [2.785472, 5.571046, 33.741183], [2.785472, 5.571046, 41.777462], [5.571532, 2.785046, 25.704904], [5.571532, 2.785046, 33.741183], [5.571532, 2.785046, 41.777462], [2.785532, 5.571166, 21.686764], [2.785532, 5.571166, 29.723043], [2.785532, 5.571166, 37.759322], [2.785532, -0.000834, 45.795601], [5.571472, 2.785166, 29.723043], [5.571472, 2.785166, 37.759322], [5.571472, 2.785166, 45.795601]]}, "structure_after_relaxing_A": {"symbols": ["O", "O", "O", "O", "O", "O", "O", "O", "O", "O", "O", "O", "O", "O", "O", "O", "O", "O", "O", "O", "O", "O", "O", "O", "O", "O", "O", "O", "O", "O", "O", "O", "O", "Ta", "Ta", "Ta", "Sb", "Sb", "Sb", "Sb", "Sb", "Sb", "Sb", "Sb", "K", "K", "K", "Ag", "Ag", "Ag", "K", "K", "Ag", "Ag", "Ag", "O", "O", "O", "O", "O", "O", "O", "O", "O", "O", "O", "O", "O", "O", "O", "O", "O", "O", "O", "O", "O", "O", "O", "O", "O", "O", "O", "O", "O", "O", "O", "O", "O", "O", "O", "O", "O", "O", "O", "Nb", "Nb", "Nb", "Nb", "Nb", "Nb", "Nb", "Nb", "Nb", "Nb", "Nb", "Nb", "Nb", "K", "K", "K", "K", "K", "K", "K", "K", "K", "K", "K", "K", "K"], "cell": [[5.572, 0.0, 0.0], [0.0, 5.572, 0.0], [-0.000498, -0.000894, 47.804671]], "positions": [[1.409067, 1.377925, 47.689836], [1.349454, 1.442648, 7.68462], [1.351081, 1.441503, 15.580234], [4.126757, 1.34491, 7.935007], [4.128316, 1.345221, 15.817049], [1.397556, 4.181914, 47.760769], [1.444881, 4.226439, 7.837185], [1.445096, 4.225533, 15.730651], [4.222184, 4.128702, 8.087572], [4.223333, 4.127734, 15.972292], [0.097495, 0.129001, 1.973574], [0.139517, 0.146735, 9.863423], [0.12041, 0.142553, 17.754776], [2.634825, 2.712256, 1.978533], [2.499183, 2.677577, 9.863058], [2.522672, 2.679242, 17.753409], [1.210919, 1.581666, 4.183877], [1.225454, 1.564541, 12.114016], [1.19287, 1.589325, 19.977036], [4.002426, 1.209203, 3.907043], [4.013815, 1.228978, 11.774973], [3.99315, 1.213277, 19.704887], [1.575877, 4.354419, 3.967416], [1.557641, 4.342047, 11.883314], [1.573998, 4.365307, 19.758803], [4.376384, 3.985265, 3.690075], [4.346003, 4.006483, 11.544272], [4.364668, 3.985556, 19.484645], [5.446736, 5.428495, 5.909256], [5.43194, 5.42429, 13.794865], [3.057023, 2.89202, 5.911099], [3.072273, 2.893447, 13.79523], [2.935647, 2.859311, 21.69603], [0.010677, -0.004007, -0.016065], [5.571819, 5.571675, 7.886096], [5.570937, 5.571284, 15.77585], [2.785819, 2.785675, 7.886096], [2.787412, 2.785475, 15.773796], [5.573536, 5.569467, 3.942253], [5.571728, 5.571512, 11.829144], [5.570233, 5.572835, 19.725763], [2.795089, 2.785287, 3.946904], [2.785728, 2.785512, 11.829144], [2.777588, 2.785518, 19.722651], [2.805339, 5.545874, 1.923084], [2.791083, 5.542858, 9.838926], [2.794765, 5.544642, 17.730346], [0.021353, 2.765289, 1.955818], [0.010714, 2.763541, 9.855013], [0.012487, 2.764945, 17.752922], [2.778059, 0.026501, 5.933523], [2.780374, 0.028167, 13.819362], [5.563925, 2.806175, 5.914286], [5.560742, 2.807483, 13.803274], [5.548487, 2.804413, 21.721775], [1.38058, 1.405687, 23.636417], [1.391325, 1.393269, 31.731272], [1.392496, 1.392052, 39.763198], [4.176659, 1.391426, 23.720954], [4.177325, 1.390943, 31.732954], [4.178576, 1.392224, 39.767416], [4.1818, 1.394021, -0.025591], [1.396427, 4.183815, 23.707478], [1.393679, 4.179269, 31.731272], [1.392363, 4.178181, 39.766091], [4.164724, 4.193649, 23.792745], [4.179679, 4.176943, 31.732954], [4.178434, 4.178285, 39.770255], [4.19014, 4.171357, 0.042323], [0.026972, 5.591052, 25.700196], [0.000423, 5.571224, 33.741183], [0.005246, 0.003941, 41.774995], [2.76131, 2.761571, 25.698347], [2.784581, 2.785224, 33.741183], [2.779406, 2.780768, 41.774081], [1.39245, 1.392128, 27.728435], [1.391325, 1.393269, 35.751093], [1.392344, 1.391947, 43.797399], [4.17881, 1.391924, 27.709763], [4.177325, 1.390943, 35.749412], [4.178624, 1.39212, 43.7776], [1.392607, 4.177311, 27.712846], [1.393679, 4.179269, 35.751093], [1.39223, 4.178592, 43.781848], [4.178233, 4.177944, 27.694584], [4.179679, 4.176943, 35.749412], [4.179178, 4.177988, 43.761664], [5.477708, 5.441043, 21.697317], [5.567092, 5.567274, 29.720658], [5.570581, 5.570988, 37.759322], [5.542775, 5.551302, 45.791289], [2.790352, 2.788203, 29.720451], [2.786423, 2.784988, 37.759322], [2.811353, 2.808137, 45.786843], [5.556083, 5.566674, 23.695373], [5.571502, 5.571106, 31.732113], [5.571781, 5.571487, 39.767359], [2.784559, 2.793573, 23.694704], [2.785502, 2.785106, 31.732113], [2.785083, 2.78485, 39.767149], [2.781982, 2.769929, -0.015108], [5.572811, 5.571926, 27.710422], [5.571502, 5.571106, 35.750252], [5.570044, 5.569566, 43.78198], [2.783913, 2.783427, 27.711032], [2.785502, 2.785106, 35.750252], [2.786891, 2.785814, 43.781856], [2.781783, 5.573474, 25.708291], [2.785472, 5.571046, 33.741183], [2.785281, 5.571225, 41.773654], [5.570831, 2.784643, 25.699006], [5.571532, 2.785046, 33.741183], [5.571574, 2.785026, 41.773939], [2.764762, 5.596392, 21.754439], [2.785952, 5.570552, 29.721158], [2.785532, 5.571166, 37.759322], [2.788968, -0.004722, 45.776178], [5.571228, 2.785226, 29.720805], [5.571472, 2.785166, 37.759322], [5.571711, 2.783975, 45.785349]]}}, "run_times": ["r²SCAN relaxation of a strained layer in the DFT code, 4 runs (20 atoms): 20 to 72 s each on 16 vCPUs (AMD EPYC, Intel Xeon).", "r²SCAN bands and permittivity of a strained layer in the DFT code, 2 runs (20 atoms): 44 to 133 s each on 16 vCPUs (AMD EPYC).", "r²SCAN, HSE06, dielectric-dependent hybrid and spin–orbit levels of a strained layer in the DFT code, 2 runs (20 atoms): 75 to 198 s each on 16 vCPUs (AMD EPYC, Intel Xeon).", "r²SCAN relaxation of the superlattice (120 atoms): 222 s on 16 vCPUs (Intel Xeon)."]}